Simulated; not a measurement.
{"formula": "Mo17O47", "space_group": "P1", "property": "relaxed structure and formation energy", "method": {"name": "r²SCAN+U (U = 2.7 eV on Mo)", "program": "dft", "known_error": "On oxides and halides with a U in our tests, it missed measured formation enthalpies by 0.03 eV per atom and volumes by 1% on average. Its competing phases and elements may have used any of our builds. Put on one zero, their energies agreed within 0.13 meV per atom in nine of ten, but about one magnetic run in fifty ended in another state."}, "notes": ["A learned potential took the relaxation's first steps, and DFT finished it. No distortion of lower symmetry was looked for, except any that an order of spins or orbitals brings, so the crystal may be unstable against one.", "The hull is built from a list of measured and predicted phases of these elements, in the same method. Most of those were relaxed by a learned potential and then loosely by DFT, which in a few left the potential's cell as it was.", "The energies of the metals with a U, and of O₂, F₂ and Cl₂, each have a shift that is fitted to measured formation enthalpies.", "The states at the Fermi level are averaged over about 0.1 eV.", "A label such as Mo1 counts that element's sites, in the structure's order.", "The formation energy is relative to Mo's fitted energy and O₂'s fitted energy.", "r²SCAN+U can choose the wrong magnetic order, or give one to a crystal that really has none."], "caution": "Some of these results are doubtful; see the notes after them.", "values": {"formation_energy_eV_per_atom": -1.924, "energy_above_hull_meV_per_atom": 8, "band_gap_eV": 0.0, "states_at_fermi_level_per_eV_per_atom": 0.06, "unenhanced_sommerfeld_coefficient_mJ_per_K2_per_mol_of_atoms": 0.15, "density_g_per_cm3": 4.53, "volume_Å3_per_atom": 13.64, "magnetic_order": "ferrimagnetic", "kind_of_order_is_decided_in_this_method": false, "net_moment_μB_per_formula_unit": 0.3, "dimensions_of_bonding": 3, "is_polar": true, "nearest_neighbours_Å": {"Mo–O": 1.72}, "neighbours": {"Mo1, Mo2, Mo3, Mo8, Mo9, Mo13, Mo15 and Mo16": "6 O at 1.74 to 2.22 Å [MoO₆ octahedron, uneven bonds, angles 69 to 106°]", "Mo4, Mo5 and Mo14": "6 O at 1.72 to 2.15 Å [MoO₆ octahedron, uneven bonds, angles 75 to 102°]", "Mo6 and Mo7": "7 O at 1.78 to 2.09 Å [MoO₇ pentagonal bipyramid]", "Mo10": "6 O at 1.72 to 2.16 Å [MoO₆ octahedron, uneven bonds, angles 79 to 104°]", "Mo11, Mo12 and Mo17": "6 O (3 at 1.74 to 1.80 and 3 at 2.05 to 2.14 Å) [MoO₆ octahedron, uneven bonds, angles 69 to 103°]", "O1, O11, O12, O13, O15, O16, O17, O20, O21 and O29": "2 Mo at 1.77 to 1.98 Å (151 to 161° apart)", "O2, O3, O5, O6, O7, O9, O19, O23, O26, O30, O31, O32, O33, O34, O35, O36, O37, O39, O41, O42, O45, O46 and O47": "2 Mo (1 at 1.72 to 1.79 and 1 at 2.03 to 2.16 Å) (151 to 175° apart)", "O4, O8, O14, O22 and O27": "3 Mo at 1.96 to 2.18 Å", "O10": "3 Mo (1 at 1.95, 1 at 2.06 and 1 at 2.22 Å)", "O18, O24, O25 and O28": "3 Mo at 1.98 to 2.09 Å", "O38, O40 and O43": "2 Mo at 1.89 to 1.97 Å (178 to 179° apart)", "O44": "2 Mo at 1.78 and 2.08 Å (178° apart)"}, "shortest_distances_of_other_pairs_Å": {"Mo–Mo": 3.2}, "lowest_mixture_of_other_formulas": [{"formula": "Mo9O26", "space_group": "P2/c", "share_of_atoms": 0.889, "formation_energy_eV_per_atom": -1.916, "structure_is_from": "the Materials Project"}, {"formula": "MoO2", "space_group": "P4_2/mnm", "share_of_atoms": 0.111, "formation_energy_eV_per_atom": -2.052, "structure_is_from": "the Materials Project"}], "energy_above_that_mixture_meV_per_atom": 8}, "structure": {"cell": {"a": 3.861, "b": 12.322, "c": 18.798, "alpha": 77.41, "beta": 90, "gamma": 90.04}, "sites": [["Mo", "1a", 0, 0, 0], ["Mo", "1a", 0.0071, 0.2537, 0.3223], ["Mo", "1a", 0.0075, 0.6899, 0.391], ["Mo", "1a", 0.0544, 0.1649, 0.1445], ["Mo", "1a", 0.0599, 0.7785, 0.5689], ["Mo", "1a", 0.06, 0.7301, 0.0728], ["Mo", "1a", 0.0898, 0.2123, 0.6415], ["Mo", "1a", 0.1092, 0.861, 0.2069], ["Mo", "1a", 0.1019, 0.1891, 0.8173], ["Mo", "1a", 0.1294, 0.4758, 0.8559], ["Mo", "1a", 0.117, 0.5483, 0.2325], ["Mo", "1a", 0.1219, 0.3952, 0.4808], ["Mo", "1a", 0.9844, 0.468, 0.05], ["Mo", "1a", 0.9785, 0.7475, 0.9013], ["Mo", "1a", 0.9831, 0.0827, 0.5075], ["Mo", "1a", 0.9867, 0.4743, 0.6626], ["Mo", "1a", 0.9872, 0.9393, 0.715], ["O", "1a", 0.0372, 0.1361, 0.408], ["O", "1a", 0.0408, 0.3328, 0.1049], ["O", "1a", 0.0446, 0.1083, 0.0481], ["O", "1a", 0.0395, 0.6419, 0.9949], ["O", "1a", 0.0409, 0.8332, 0.6642], ["O", "1a", 0.0386, 0.6094, 0.6072], ["O", "1a", 0.0402, 0.8661, 0.8071], ["O", "1a", 0.0416, 0.0622, 0.6183], ["O", "1a", 0.0476, 0.1893, 0.2482], ["O", "1a", 0.0468, 0.2967, 0.7177], ["O", "1a", 0.0411, 0.9375, 0.5192], ["O", "1a", 0.06, 0.6271, 0.8536], ["O", "1a", 0.0489, 0.4391, 0.9611], ["O", "1a", 0.0488, 0.8438, 0.9758], ["O", "1a", 0.0566, 0.0064, 0.1945], ["O", "1a", 0.0501, 0.0736, 0.9013], ["O", "1a", 0.0526, 0.5041, 0.7508], ["O", "1a", 0.0547, 0.7128, 0.1823], ["O", "1a", 0.0479, 0.7535, 0.4657], ["O", "1a", 0.0505, 0.3997, 0.2557], ["O", "1a", 0.0527, 0.8073, 0.3065], ["O", "1a", 0.0547, 0.098, 0.7384], ["O", "1a", 0.0628, 0.3555, 0.397], ["O", "1a", 0.0529, 0.2311, 0.5317], ["O", "1a", 0.0536, 0.5616, 0.1225], ["O", "1a", 0.0596, 0.5875, 0.3164], ["O", "1a", 0.0534, 0.8843, 0.0947], ["O", "1a", 0.0605, 0.3805, 0.5908], ["O", "1a", 0.0553, 0.5431, 0.4578], ["O", "1a", 0.0619, 0.3073, 0.8554], ["O", "1a", 0.5365, 0.4806, 0.0492], ["O", "1a", 0.5343, 0.7595, 0.8967], ["O", "1a", 0.5335, 0.0889, 0.5096], ["O", "1a", 0.5388, 0.4609, 0.6636], ["O", "1a", 0.5386, 0.9533, 0.7115], ["O", "1a", 0.5463, 0.2591, 0.328], ["O", "1a", 0.545, 0.992, 0.998], ["O", "1a", 0.5503, 0.1667, 0.143], ["O", "1a", 0.5474, 0.6839, 0.3856], ["O", "1a", 0.549, 0.7765, 0.57], ["O", "1a", 0.5563, 0.1819, 0.8135], ["O", "1a", 0.5623, 0.8549, 0.2054], ["O", "1a", 0.5496, 0.7293, 0.0732], ["O", "1a", 0.5506, 0.2127, 0.6401], ["O", "1a", 0.5723, 0.4625, 0.8564], ["O", "1a", 0.5658, 0.5522, 0.225], ["O", "1a", 0.57, 0.3905, 0.4884]], "relaxed_in": "r²SCAN+U (U = 2.7 eV on Mo)", "before_relaxation": {"source": "a guess, made by putting other elements into another crystal's structure, and relaxing or resizing it with learned potentials", "space_group": "P1", "cell": {"a": 3.937, "b": 12.198, "c": 18.602, "alpha": 77.42, "beta": 89.97, "gamma": 89.95}, "sites": [["Mo", "1a", 0, 0, 0], ["Mo", "1a", 0.0004, 0.2537, 0.3214], ["Mo", "1a", 0.0063, 0.6822, 0.3898], ["Mo", "1a", 0.1244, 0.1644, 0.1457], ["Mo", "1a", 0.1318, 0.771, 0.5654], ["Mo", "1a", 0.1411, 0.7287, 0.0699], ["Mo", "1a", 0.1417, 0.2069, 0.6416], ["Mo", "1a", 0.1423, 0.8594, 0.2073], ["Mo", "1a", 0.143, 0.1872, 0.8157], ["Mo", "1a", 0.1483, 0.4685, 0.856], ["Mo", "1a", 0.152, 0.5471, 0.2305], ["Mo", "1a", 0.1538, 0.3886, 0.4811], ["Mo", "1a", 0.995, 0.4651, 0.0495], ["Mo", "1a", 0.995, 0.7483, 0.8956], ["Mo", "1a", 0.9963, 0.0759, 0.5046], ["Mo", "1a", 0.9975, 0.4706, 0.6625], ["Mo", "1a", 0.9987, 0.9351, 0.7112], ["O", "1a", 0.058, 0.1295, 0.4056], ["O", "1a", 0.0593, 0.3231, 0.1021], ["O", "1a", 0.0604, 0.1083, 0.0507], ["O", "1a", 0.0606, 0.6405, 0.9939], ["O", "1a", 0.0624, 0.8267, 0.6608], ["O", "1a", 0.0627, 0.6123, 0.6093], ["O", "1a", 0.0648, 0.8612, 0.8097], ["O", "1a", 0.0658, 0.0538, 0.6193], ["O", "1a", 0.0659, 0.1903, 0.2417], ["O", "1a", 0.0665, 0.2959, 0.7179], ["O", "1a", 0.067, 0.9274, 0.5187], ["O", "1a", 0.0684, 0.6267, 0.8561], ["O", "1a", 0.0691, 0.4354, 0.9592], ["O", "1a", 0.0693, 0.8418, 0.9727], ["O", "1a", 0.0707, 0.0078, 0.1932], ["O", "1a", 0.0712, 0.0762, 0.9019], ["O", "1a", 0.0706, 0.5011, 0.7524], ["O", "1a", 0.0722, 0.7117, 0.1797], ["O", "1a", 0.072, 0.7457, 0.4697], ["O", "1a", 0.0744, 0.398, 0.2537], ["O", "1a", 0.075, 0.806, 0.3063], ["O", "1a", 0.0774, 0.0927, 0.7387], ["O", "1a", 0.0778, 0.3481, 0.3958], ["O", "1a", 0.0793, 0.2232, 0.5318], ["O", "1a", 0.079, 0.5601, 0.1211], ["O", "1a", 0.0793, 0.5876, 0.316], ["O", "1a", 0.0792, 0.8824, 0.0922], ["O", "1a", 0.08, 0.375, 0.5905], ["O", "1a", 0.0798, 0.5376, 0.458], ["O", "1a", 0.0898, 0.3094, 0.8553], ["O", "1a", 0.5563, 0.4734, 0.05], ["O", "1a", 0.5572, 0.7526, 0.8979], ["O", "1a", 0.5577, 0.0801, 0.5085], ["O", "1a", 0.5591, 0.4625, 0.6616], ["O", "1a", 0.5602, 0.9423, 0.7123], ["O", "1a", 0.5612, 0.2546, 0.3241], ["O", "1a", 0.5615, 0.9924, 0.9979], ["O", "1a", 0.5666, 0.1655, 0.1418], ["O", "1a", 0.5674, 0.6817, 0.3872], ["O", "1a", 0.5724, 0.77, 0.5696], ["O", "1a", 0.5814, 0.1819, 0.8126], ["O", "1a", 0.5814, 0.8553, 0.2038], ["O", "1a", 0.5821, 0.728, 0.0708], ["O", "1a", 0.583, 0.2075, 0.641], ["O", "1a", 0.5857, 0.4688, 0.8557], ["O", "1a", 0.5892, 0.5516, 0.2246], ["O", "1a", 0.5911, 0.3833, 0.487]]}}, "notes_on_the_results": {"notes": ["Through its 6 to 7 O, each Mo shares edges with 0 to 5 Mo, and corners with 2 to 6 Mo.", "Another structure of this formula, one from the Materials Project in space group Pba2, lies 2 meV per atom below the crystal, which counts as a tie, and its volume is about 2% smaller.", "The relaxed crystal is itself among the listed phases, one built by analogy with a form of W₁₇O₄₇.", "The magnetic order is undecided, since the lowest states are too close to rank with confidence.", "Occupations of the d shells' natural orbitals, out of 1 for each spin, with U = 2.7 eV on Mo: Mo1, majority 0.44, 0.41, 0.40, 0.39, 0.38 and minority 0.42, 0.39, 0.38, 0.35, 0.31; Mo2, majority 0.56, 0.39, 0.37, 0.36, 0.34 and minority 0.40 × 2, 0.37, 0.36, 0.33; Mo3, majority 0.56, 0.42, 0.41, 0.38, 0.37 and minority 0.39, 0.37, 0.35, 0.33, 0.32; Mo4, majority 0.89, 0.70, 0.61, 0.36, 0.31 and minority 0.33, 0.29, 0.20, 0.18, 0.13. Other sites are left out.", "The electrons with a U may settle in several states, and this is the lowest that a search found in this cell.", "Its Fermi level lies about 1.6 eV above a gap of about 0.3 eV, with 8 electrons between them for every 64 atoms.", "A U works against bonds between atoms of Mo or W, and favours moments in their place. In our tests the U stretched the Mo–Mo pairs of four halides 0.6 to 0.7 Å beyond their measured lengths, which r²SCAN alone missed by 0.2 to 0.3. It stretched two other crystals' by 0.2, and left several as they were. In this crystal, atoms of Mo or W have moments, and their polyhedra share edges or faces. Not all such neighbours really bond. But if these do, their moments, their couplings and the gap may be false, and a form with shorter bonds may be more stable. An oxide may also seem much more stable than it is: of 36 with such moments, the U lowered the energy above the hull in 28, and by over 100 meV per atom in 11.", "The crystal comes out as a metal with its U, which suits insulators: a U favours moments, and an order of charges or orbitals that would open a gap can be missed."]}, "run_times": {"relaxation_and_ground_state": ["The learned potential PET-MAD, first guess at the structure, which DFT may not use (64 atoms): 28 s on 4 vCPUs (Intel Xeon).", "r²SCAN+U single point, 42 runs: from 28 s (64 atoms, 8 k-points, spin-polarised, light settings) to 20 min (64 atoms, 112 k-points, spin-polarised) on 16 vCPUs, summing to 2.5 h.", "r²SCAN+U search for the lowest filling of the orbitals, 2 runs (64 atoms, 4 k-points, spin-polarised, light settings): 49 s to 14 min each on 16 vCPUs (Intel Xeon).", "r²SCAN+U relaxation, 13 runs (64 atoms): from 5.4 min (48 k-points, spin-polarised, 9 steps) to 56 min (112 k-points, spin-polarised, 13 steps) on 16 vCPUs, summing to 5.1 h.", "r²SCAN+U single point, 2 runs (spin-polarised, light settings): 5.5 min (64 atoms, 24 k-points) and 12 min (128 atoms, 16 k-points) on 16 vCPUs (Intel Xeon).", "r²SCAN+U single point (128 atoms, 16 k-points, spin-polarised, light settings): 48 min on 32 vCPUs (Intel Xeon).", "r²SCAN+U single point, with its SCF unconverged (128 atoms, 16 k-points, spin-polarised, light settings): 86 min on 16 vCPUs (Intel Xeon).", "r²SCAN+U single point with band energies (64 atoms, 112 k-points, bands at 178 k-points, spin-polarised): 17 min on 16 vCPUs (Intel Xeon).", "Together these used 184 vCPU-hours."]}}